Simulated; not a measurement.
{"property": "capture of carriers at a defect's level", "host": "tetragonal SrTiO₃", "formula": "SrTiO3", "space_group": "I4/mcm", "defect": "Zn on a site of Ti", "symbol": "Zn_Ti", "level": "(-1/-2)", "series": ["Capture at the levels of Zn_Ti in tetragonal SrTiO₃", "Capture at the (-1/-2) level of Zn_Ti in tetragonal SrTiO₃, alone and with a neighbouring defect", "Capture at the (-1/-2) level of defects on a site of Ti in tetragonal SrTiO₃", "Capture at the (-1/-2) level of Zn on a cation's site, in several hosts"], "method": "Every value is calculated by DFT, and not measured, in our plane-wave PAW DFT code. Each is under its method's name: the screened hybrid HSE06; DD-r²SCAN, which is r²SCAN with a share of 1/ε∞ = 0.177 of unscreened exact exchange; the middle-range hybrid HISS; or plain r²SCAN, whose gap is too narrow. The cell has 130 sites, on r²SCAN's lattice, with one mean-value k-point and smooth cutoffs centred on 510 eV (HSE06 and HISS) and 540 eV (DD-r²SCAN and r²SCAN). Each charge's start came from a search of many sites, shapes and spins in r²SCAN and HSE06. HSE06 relaxed those starts. To find two states that a downhill path joins, one charge's structure is then given the other charge and relaxed. Each method relaxed both states at those spins, and followed each along the line through the minima, with closed shells kept unpolarised. Lower electronic states were searched for at both minima's structures, and not at the other points. The points take a looser SCF tolerance than the default, which moved a test's energy by under 0.2 meV. Where the carrier leaves its orbital on the defect, the difference of the two curves is extended as a straight line. Levels have Kumagai and Oba's correction (Phys. Rev. B 89, 195205), and count from that method's own band edges. The ions beyond the cell are added, as a second vibration that a point charge displaces, to the relaxation energies, Huang–Rhys factors, light, barriers and cross-sections. Cross-sections follow Alkauskas, Yan and Van de Walle (Phys. Rev. B 90, 075202), on each method's anharmonic curves. All take HSE06's electron–phonon coupling with the bands within 26 meV of the edge, uncorrected for the cell's charge, and a point charge's Sommerfeld factor at HSE06's harmonic mean mass. That analysis is by our own code. There is no spin–orbit coupling, dispersion term, vibrational entropy or narrowing of the gap by vibrations.", "lab_check": {"result": "This kind missed most of the marks that were set before it was compared with measurements. Only its levels passed. The figures are HSE06's, mostly for Si, Ge and GaN, and no gate oxide or silicon nitride was checked.", "levels": "Passed in HSE06 and DD-r²SCAN, and missed in the other two. 55 of 57 were found, and missed by 0.13 eV on average (10% of the gap), and by up to 0.67. DD-r²SCAN's missed by 0.13, HISS's by 0.18 and r²SCAN's by 0.28. Differences within a host missed by 0.14 eV, which is 90% of their mean size, though those over 0.2 eV had the right sign in 93% of pairs. The only three in oxides (Ga₂O₃ and ZnO) were all about 0.4 eV too shallow (34 to 71% of their depth). HSE06's gaps of GaN and AlN are 8% too narrow, and the other hybrids' 5 to 16% too wide. Oxides' gaps may be further off.", "relaxation_energies": "Missed. 20 were too large by 0.17 eV on average (53% of the measured mean), as an offset and not a factor, and the other hybrids' were larger still. In GaN about 0.07 eV of that comes from how the measured ones are defined. Changes within a host were good to 28%, and those over 0.1 eV had the right sign in 96% of pairs. Ten phonon energies were 37% too low, largely as they leave out the ions beyond the cell.", "light": "Missed. All 16 energies were too low, by 0.45 eV on average (17%; DD-r²SCAN's missed by 12% and HISS's by 11%) and by up to 1.3 in ZnO, though changes over 0.2 eV within a host all had the right sign. Ten widths in GaN were within 11% on average, but their order was unreliable.", "cross_sections": "Missed badly. 30 of 44 got a value. The 16 that release under three times their relaxation energy were off by a median factor of 10, and by up to 10⁵. The other 14 were off by a median factor of about 6,000, and by up to 10¹⁰ or more, nearly all too low, as were all 7 at attractive centres.", "barriers": "Missed. The cross-sections' own had a value for only 11, which missed by 0.02 eV on average, or as much as their size. Of the 16 classical barriers on the curves, 8 were under 0.1 eV, and the rest were 0.12 to 2.3 eV. So a high barrier or a small cross-section here doesn't show that the real capture is slow."}, "known_error": "A random sample, of 69 levels of 25 defects, was repeated in HSE06 in a cell about twice as large, at one k-point. In gaps over 2 eV the levels moved by 0.3% of the gap on average, the relaxation energies by 1.5% of their mean and the barriers by 5% of theirs. In narrower gaps those were 1.3%, 7% and 27%, the last mostly in a few cases. Cross-sections typically moved under twofold, but at worst by over 10⁵ (in Ge). By the later, fuller set of those repeats, about one in nine distances between the minima, and one in seven Huang–Rhys factors, moved by 10% or more. Searching 26 crossings in all coordinates changed their barriers by about 20% of their mean, and lowered 5 by over 0.1 eV. In a small cell, VASP's HSE06 repeated 172 sums of the two relaxation energies to 0.3% of their mean in the wider gaps, and to 0.5% in the narrower. In one more it ended in another electronic state, and was 55% higher. A barrier that rests on an extended curve is rough. Searching 47 defects again, with three times the random moves, found a state that was over 0.1 eV lower at 5 of their 154 stable charges (3%), all in oxides.", "definitions": "Q is the mass-weighted distance along the straight line from the higher charge's minimum (x = 0) to the lower's (x = 1). A charge's relaxation energy is its energy at the other's structure above its own minimum. Its phonon energy is from the cell's curvature along Q about that minimum, and its Huang–Rhys factor counts the phonons in its relaxation. A barrier on the curves is the least classical energy at which the two states meet, with the carrier at its band's edge. Tunnelling or a crossing off the line can make a real activation energy far lower, and a repulsive centre's field adds to it. Marcus's is (released − λ)²/4λ, for the mean relaxation energy λ, where the two are within twofold. A capture is inverted if it releases more than the final charge's relaxation energy. Light's energies are vertical ones, between the level and that band's edge. They're given where they lie in the gap and both charges keep the carrier on the defect, and don't show that it glows. A width is at half height, for a Gaussian. It takes one vibration along the line for all those in the cell, and so is narrower than they would give wherever soft and stiff ones both take part. A cross-section is for direct capture by many phonons alone, into one final structure, and is the coefficient over √(3kT/m), with the density-of-states mass. It leaves out capture through excited or hydrogen-like states, other vibrations, Auger capture and light, so a real one can be far larger. The carrier is taken to be in its band, though many oxides trap holes by themselves. A host's atom between the sites, with an empty site beside it, has sometimes just swung aside by about 1 Å, with its bonds whole. A small v is a vacancy.", "notes_with_values_in_HSE06_unless_they_name_another_method": ["This host has a very soft polar vibration, so its values depend more than most on the cell and the lattice.", "Some of these results are doubtful; see the notes after them."], "band_gap_eV": {"HSE06": 3.35, "DD-r²SCAN": 3.75, "HISS": 4.06, "r²SCAN": 2.3}, "level_above_valence_band_eV": {"HSE06": 0.32, "DD-r²SCAN": 0.52, "HISS": 0.7}, "distance_between_the_minima_u½Å": {"HSE06": 3.32, "DD-r²SCAN": 3.68, "HISS": 3.81}, "longest_move_of_an_atom_Å": {"HSE06": 0.3, "DD-r²SCAN": 0.26, "HISS": 0.2}, "part_of_each_relaxation_energy_from_ions_beyond_the_cell_eV": 0.31, "states": [{"charge": -1, "net_spin_μB": 1, "structure_in_HSE06": "One Zn lies on a 6-fold site of Ti, with 6 O at 2.04 to 2.15 Å.", "relaxation_is_a_rough_one_from_an_extended_curve_in": "HSE06, DD-r²SCAN and HISS", "relaxation_energy_eV": {"HSE06": 1.14, "DD-r²SCAN": 1.15, "HISS": 1.34}, "phonon_energy_meV": {"HSE06": 27, "DD-r²SCAN": 25, "HISS": 27}, "Huang_Rhys_factor": {"HSE06": 34.0, "DD-r²SCAN": 37.0, "HISS": 42.0}}, {"charge": -2, "net_spin_μB": 0, "structure_in_HSE06": "One Zn lies on a 6-fold site of Ti, with 6 O at 2.05 to 2.08 Å.", "relaxation_energy_eV": {"HSE06": 1.46, "DD-r²SCAN": 1.42, "HISS": 1.48}, "phonon_energy_meV": {"HSE06": 30, "DD-r²SCAN": 27, "HISS": 28}, "Huang_Rhys_factor": {"HSE06": 42.0, "DD-r²SCAN": 45.0, "HISS": 45.0}}], "electron_capture": {"reaction": "Zn_Ti(-1) + e⁻ → Zn_Ti(-2)", "centre": "repulsive", "energy_released_eV": {"HSE06": 3.03, "DD-r²SCAN": 3.23, "HISS": 3.35}, "Marcus's_barrier_eV": {"HSE06": 0.57, "DD-r²SCAN": 0.74, "HISS": 0.67}, "emitted_light_eV": {"HSE06": 1.57, "DD-r²SCAN": 1.81, "HISS": 1.87}, "its_width_at_0_K_eV": {"HSE06": 0.61, "DD-r²SCAN": 0.57, "HISS": 0.56}, "direct_multiphonon_cross_section_at_300_K_cm²": {"HSE06": 2e-21, "DD-r²SCAN": 4.2e-23, "HISS": 2.8e-24}, "its_range_among_the_hybrids_in_decades": 2.9, "in_HSE06": {"coupling_eV_per_u½Å": 0.0041, "coupling_taken_at": "Zn_Ti(-1)", "Sommerfeld_factor_at_300_K": 0.83, "coefficient_at_300_K_cm³_per_s": 2.3e-14, "cross_section_cm²": {"150 K": 1.6e-22, "450 K": 1.4e-20}, "its_activation_energy_near_300_K_eV": 0.12}}, "hole_capture": {"reaction": "Zn_Ti(-2) + h⁺ → Zn_Ti(-1)", "centre": "attractive", "energy_released_eV": {"HSE06": 0.32, "DD-r²SCAN": 0.52, "HISS": 0.7}, "barrier_rests_on_an_extended_curve_in": "HSE06 and DD-r²SCAN", "barrier_on_the_curves_eV": {"HISS": 0.09}, "Marcus's_barrier_eV": {"HSE06": 0.19, "DD-r²SCAN": 0.11, "HISS": 0.09}, "absorbed_light_that_frees_the_carrier_eV": {"HSE06": 1.78, "DD-r²SCAN": 1.94, "HISS": 2.18}, "doubts_on_the_cross_section": "An attractive centre often captures much faster through its hydrogen-like states.", "direct_multiphonon_cross_section_at_300_K_cm²": {"HSE06": 1.8e-16, "DD-r²SCAN": 3e-15, "HISS": 3.4e-15}, "its_range_among_the_hybrids_in_decades": 1.3, "in_HSE06": {"coupling_eV_per_u½Å": 0.036, "coupling_taken_at": "Zn_Ti(-1)", "Sommerfeld_factor_at_300_K": 1.7, "coefficient_at_300_K_cm³_per_s": 1.2e-09, "cross_section_cm²": {"150 K": 1.8e-17, "450 K": 5.4e-16}, "its_activation_energy_near_300_K_eV": 0.08}}, "agreement_between_methods": {"the_level_lies": {"in the gap's lower half": "HSE06, DD-r²SCAN and HISS"}, "the_lower_barrier_on_the_curves_is": {"the hole's": "HSE06, DD-r²SCAN and HISS"}, "the_electron's_capture_is": {"inverted": "HSE06, DD-r²SCAN and HISS"}, "the_hole's_capture_is": {"not inverted": "HSE06, DD-r²SCAN and HISS"}, "range_of_λ_among_the_hybrids_as_percent_of_its_mean": 9}, "atoms_in_HSE06": {"orbital_that_takes_the_carrier": "By Löwdin's projections at x = 0.5 and one k-point, which can make like atoms differ, it has 36% on O6 (mostly p), 34% on O8 (mostly p) and 5% on O10 (mostly p), and 13% on the half of the atoms that is furthest from the defect.", "bonds_and_near_distances_that_change_most_Å_from_-1_to_-2": ["O6–O8 2.34 → 2.71", "Sr7–O6 2.993 → 2.693", "O6–Sr8 3.097 → 2.848", "O7–Sr9 2.954 → 2.757", "Sr5–O6 2.580 → 2.770", "Ti1–O9 1.864 → 2.022", "O8–Sr10 2.740 → 2.600"], "columns": "atom | place at x = 0, in Å from the defect's middle | move to x = 1, in Å | moments at x = 0 and 1, in μB | Bader charges likewise", "nearest_atoms": ["Zn1 | 0.00 0.00 0.00 | -0.01 -0.01 -0.03 | 0.03 0.00 | 1.40 1.40", "O1 | 1.35 -1.52 -0.07 | -0.03 -0.05 0.00 | 0.01 0.00 | -1.32 -1.32", "O2 | 1.48 1.40 0.18 | 0.03 -0.04 -0.10 | 0.00 0.00 | -1.31 -1.32", "O3 | -1.41 1.48 0.02 | 0.03 0.05 0.04 | 0.01 0.00 | -1.31 -1.31", "O4 | -0.12 -0.17 2.04 | 0.07 0.03 0.00 | 0.00 0.00 | -1.31 -1.31", "O5 | -1.51 -1.39 -0.23 | -0.07 0.02 0.15 | 0.02 0.00 | -1.31 -1.31", "O6 | 0.19 0.29 -2.12 | -0.23 -0.18 0.04 | 0.49 0.00 | -1.07 -1.33", "Sr1 | -2.73 0.00 1.87 | 0.00 0.00 0.02 | 0.00 0.00 | 1.64 1.63", "Sr2 | 0.02 2.74 1.89 | 0.00 -0.01 0.01 | 0.00 0.00 | 1.64 1.63", "Sr3 | 0.01 -2.75 1.88 | -0.01 0.01 0.00 | 0.00 0.00 | 1.64 1.63", "Sr4 | 2.75 -0.01 1.90 | -0.01 0.00 -0.01 | 0.00 0.00 | 1.64 1.63", "Sr5 | 2.75 -0.02 -2.00 | -0.02 0.01 0.01 | 0.00 0.00 | 1.64 1.63", "Sr6 | -0.01 2.79 -1.98 | 0.01 -0.07 -0.01 | 0.00 0.00 | 1.63 1.63", "Sr7 | -2.79 0.02 -2.00 | 0.06 -0.01 0.01 | 0.00 0.00 | 1.64 1.63", "Sr8 | 0.01 -2.80 -1.99 | -0.02 0.06 0.00 | 0.00 0.00 | 1.63 1.63", "Ti1 | -0.05 -0.11 -4.01 | 0.06 0.09 0.11 | -0.02 0.00 | 2.38 2.39", "O7 | -1.36 -1.42 -3.71 | 0.01 -0.05 -0.16 | 0.01 0.00 | -1.35 -1.37", "O8 | 1.24 1.38 -3.90 | 0.02 0.08 -0.13 | 0.40 0.00 | -1.15 -1.37", "O9 | -0.09 -0.10 -5.88 | 0.02 0.00 -0.04 | 0.00 0.00 | -1.35 -1.37", "Sr9 | 0.01 -2.80 -5.93 | -0.01 0.05 0.02 | 0.00 0.00 | 1.63 1.63", "Sr10 | -0.01 2.75 -5.92 | 0.01 -0.01 0.00 | 0.00 0.00 | 1.64 1.63", "O10 | 2.68 2.77 -5.82 | 0.05 0.08 -0.06 | 0.04 0.00 | -1.35 -1.36"]}, "curves_in_HSE06": {"columns": "x | Q in u½Å | the cell's energy in eV above its own minimum, of Zn_Ti(-1) | of Zn_Ti(-2). Brackets mark a point that the curve leaves out, as one charge's electrons are changing their state there or before it, and a dash one that wasn't obtained.", "points": ["-1.43 | -4.75 | 2.628 | (6.818)", "-1.09 | -3.62 | 1.425 | 5.221", "-0.74 | -2.47 | 0.624 | 3.606", "-0.40 | -1.34 | 0.172 | 2.303", "0.00 | 0.00 | 0.000 | 1.152", "0.25 | 0.83 | 0.056 | 0.645", "0.50 | 1.66 | 0.200 | 0.286", "0.75 | 2.49 | (0.360) | 0.072", "1.00 | 3.32 | (0.390) | 0.000", "1.35 | 4.48 | (0.528) | 0.142", "1.72 | 5.71 | (0.969) | 0.606", "2.08 | 6.92 | – | 1.412", "2.45 | 8.16 | – | 2.619"]}, "host_crystal": {"primitive_cell_Å": ["-5.5178 0.0000 0.0000", "0.0000 -5.5178 0.0000", "2.7589 2.7589 3.9129"], "supercell_matrix": [[-2, 1, 0], [-1, -1, 1], [2, 1, 3]], "nearest_image_Å": 12.3, "means_over_directions_in_r²SCAN": {"optical_permittivity": 5.65, "static_permittivity": 335.0, "mean_longitudinal_optical_phonon_meV": 91}, "masses_of_one_band_and_valley_in_HSE06": {"electron": {"density_of_states": 1.0, "harmonic_mean": 0.59}, "hole": {"density_of_states": 3.2, "harmonic_mean": 1.2}}}, "notes_on_the_results": {"notes_with_values_in_HSE06_unless_they_name_another_method": ["Zn_Ti(-1) is never the lowest charge (a negative U), by at least 0.45 eV: 0 and -2 are equal at 0.77 eV from the valence band's edge.", "In r²SCAN a carrier spread over the cell on relaxing, so there are no values.", "With no defect, this host traps two holes in HSE06 as an O–O bond, and this level is little deeper than that, if at all. ", "In the search for starts, HSE06's perfect cell of this host gained energy by distorting, and a defect's two charges may take unequal parts of that gain."]}, "run_times": ["HSE06 relaxation and search for lower electronic states in our DFT code, 3 runs (130 atoms): 26 to 29 s each on one H100.", "HSE06 in our DFT code: both charges' relaxations, the points of both curves, and the searches for lower electronic states (130 atoms): 172 s on one H100.", "HSE06 relaxation of the perfect supercell, and band edges in the primitive cell, in our DFT code (130 atoms): 22 s on one H100.", "HSE06 electron–phonon couplings with the band edges in our DFT code (130 atoms): 80 s on one H100.", "DD-r²SCAN in our DFT code: both charges' relaxations, the points of both curves, and the searches for lower electronic states (130 atoms): 227 s on one H100.", "DD-r²SCAN relaxation of the perfect supercell, and band edges in the primitive cell, in our DFT code (130 atoms): 32 s on one H100.", "HISS in our DFT code: both charges' relaxations, the points of both curves, and the searches for lower electronic states (130 atoms): 257 s on one H100.", "HISS relaxation of the perfect supercell, and band edges in the primitive cell, in our DFT code (130 atoms): 38 s on one H100.", "r²SCAN in our DFT code: both charges' relaxations, the points of both curves, and the searches for lower electronic states (130 atoms): 723 s on 32 vCPUs (AMD EPYC 9755).", "r²SCAN relaxation of the perfect supercell, and band edges in the primitive cell, in our DFT code (130 atoms): 18 s on 32 vCPUs (Intel Xeon)."]}